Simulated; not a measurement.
{"step": "AlH(CH3)2* → Al(CH3)2* + H*", "covered_by": "CH3*, 8 in the cell, or 7.8 a nm²", "face": "IrAl(110)", "about": "Part of a network of reactions for the thermal atomic layer deposition of IrAl on itself. The slab was cut from the crystal at rev-vdW-DF2's lattice (a = 3.006 Å), and is 6.5 Å thick, with its lowest 50% of atoms held and Al and Ir outermost. In rev-vdW-DF2 it had the lowest surface energy, by only 1 to 3%, of 8 endings of 5 low-index faces that aren't polar, each in its smallest cell, at chemical potentials midway between those of the film's equilibria with its two neighbouring solids. In rev-vdW-DF2's tests of this slab with Cl, CO and an adatom, a finer k-mesh than the energies' moved an energy of adsorption by up to 0.04 eV (2.2%), a wider cell (where the site was the same) by 0.02 eV (1.0%), and more held layers by 0.08 eV (4.1%), where the percentages are of those energies' mean size.", "method": "Plane-wave PAW DFT in our DFT code. rev-vdW-DF2 made the structures and vibrations, from starts that learned potentials proposed, and r²SCAN+rVV10, optB88-vdW and RPBE are single points on those structures. optB88-vdW is close kin to rev-vdW-DF2, so their agreement shows little. RPBE has no dispersion, so it binds large fragments too weakly, to the slab and to each other. A star marks what is adsorbed. Energies are electronic, with no zero-point energy unless they say so. PET-MAD ran with D3 dispersion. The slab is Al32Ir32, with its lowest 32 atoms held, in a cell of 1.02 nm² by 25 Å, with a dipole correction. Its k-mesh is 2×2 shifted for structures and 3×3 for energies, which are extrapolated from a Gaussian smearing of 0.2 eV. Each energy had a search for lower electronic states. rev-vdW-DF2's also tested for a magnet, and the other methods have spin only where it found one. In a bond or a structure the slab's atoms are marked (s) and the layer's (l), and z is from the slab's highest atom under the layer alone. Atoms count as bonded within 1.22 times the sum of their covalent radii plus 0.1 Å, and hollows of different stacking aren't told apart. Wavenumbers are with the slab held still, so by the reduced mass the stretch of a bond to one of its atoms is too low, by up to about half where that atom is much the lighter. The layer is held still too, so the stretch of a heavy atom's bond to one of its light atoms can be several times too low. The layer's copies are spectators, and whatever the equation names is added to them. Every structure has that same count, which stay whole on the slab but are arranged anew, and its energy is taken against the layer alone, as its own search arranged it, which needn't be the lowest way. What is added can squeeze the spectators into the rest of a small cell, which can cost more than on a wide face at this coverage. Only a metal atom that is added, bare or in a complex, may bond to spectators, and not if one of its ligands is their like. Any other bond to one counts as another species, and so as another step. Whether such a layer would form, or last at a process's temperature, isn't tested here. Each reactant and product is at its lowest found, in a cell of its own with the whole layer. But AlH(CH3)2* was sought by landing the free molecule, so a lower form may lie behind a barrier. A path may pass through such a form, and the values still count from the given one.", "the_layer_alone_in_rev-vdW-DF2": {"copies_by_their_bonds": {"C to 1 Ir": 8}}, "search": "The learned potential PET-MAD began 18 scans and 40 guesses with the bonds half made, tried tops in 96 further arrangements of the spectators, and refined the lowest. A further search put DFT's top on the clean face among the spectators. DFT tried only the lowest few paths, and a lower one may exist. Moves between sites, of the spectators too, are taken to be faster than the step.", "known_errors": ["Against 15 barriers of small molecules on Ru, Rh, Ir and NiAl, derived from measurements (three are those of functionals that match molecular beams, one of them RPBE), the mean absolute error was 0.41 eV (46% of the mean size) in rev-vdW-DF2, 0.50 (55%) in r²SCAN+rVV10, 0.35 (39%) in optB88-vdW and 0.16 (18%) in RPBE. On average rev-vdW-DF2 put the 7 from the gas 0.56 eV (77%) too low, the 5 splittings on the surface 0.29 eV (31%) too low and the 3 recombinations 0.28 eV (22%) too high. In rev-vdW-DF2, 29 differences between them of over 0.2 eV (0.87 on average) were 58% off, and 86% had the right sign. So rev-vdW-DF2 missed our pass mark (0.2 eV and 25%, with differences under 50% off and 85% right in sign). RPBE met it. Trends between faces are barely tested. No measured case had a halogen, a precursor or a large ligand, or was on Mo or a silicide.", "In all 26 whole reactions that were checked against tabulated enthalpies (of metal halides, carbonyls and RuO₄), all four methods put the way from the gaseous precursor to the film too far uphill, by a mean 1.6 to 1.9 eV a molecule (47% to 57% of the mean size). Their spread doesn't show this error, and how it's shared among the steps is unknown.", "That check is of clean faces. Among spectators only two values were checked, water's binding among O on Ru and CO's barrier to burning among O on Rh (with 0.44 of a layer, against the measured 0.5), and the mean absolute error was 0.18 eV (20% of the mean size) in rev-vdW-DF2, 0.33 (37%) in r²SCAN+rVV10, 0.18 (21%) in optB88-vdW and 0.27 (30%) in RPBE. These are too few for a pass.", "A lower arrangement may exist. A fragment that is no step's reactant has seldom had such a start.", "Of 161 random states and tops on covered faces, a search twice as long from another seed found one lower by over 0.1 eV for 29 (18%), by 1.12 eV at most, and only a higher one for 25. It found one for 1 of the 2 that had none.", "In 14 random cases with no spin in the narrower cells, VASP's r²SCAN+rVV10 gave the saddles' heights over their two ends within 0.008 eV of this program's on average (1.0% of their mean size), and 0.04 eV at worst."], "outcome": "The top is a saddle that was converged on DFT's forces, with a negative curvature along its mode. DFT relaxations from its two sides gave the structures before and after it. Those could stop at 0.05 eV/Å, so either may be a shelf and no true minimum.", "top_above_the_reactants_eV": {"covered": {"rev-vdW-DF2": 0.84, "r²SCAN+rVV10": 0.48, "optB88-vdW": 1.07, "RPBE": 1.77, "range": "1.29 eV, 124% of their mean size (0.59 eV without RPBE)"}, "clean": {"rev-vdW-DF2": 0.31, "r²SCAN+rVV10": 0.34, "optB88-vdW": 0.33, "RPBE": 0.31}}, "top_above_the_free_molecule_eV": {"covered": {"rev-vdW-DF2": 0.32, "r²SCAN+rVV10": -0.21, "optB88-vdW": 0.47, "RPBE": 1.94, "range": "2.15 eV, 293% of their mean size (0.68 eV without RPBE)", "signs": "differ"}, "clean": {"rev-vdW-DF2": -2.55, "r²SCAN+rVV10": -2.89, "optB88-vdW": -2.45, "RPBE": -1.82}}, "top_above_the_products_eV": {"covered": {"rev-vdW-DF2": 1.35, "r²SCAN+rVV10": 1.44, "optB88-vdW": 1.34, "RPBE": 1.48, "range": "0.14 eV, 10% of their mean size (0.10 eV without RPBE)"}, "clean": {"rev-vdW-DF2": 0.34, "r²SCAN+rVV10": 0.45, "optB88-vdW": 0.27, "RPBE": 0.25}}, "reaction_energy_eV": {"covered": {"rev-vdW-DF2": -0.5, "r²SCAN+rVV10": -0.96, "optB88-vdW": -0.27, "RPBE": 0.29, "range": "1.25 eV, 248% of their mean size (0.69 eV without RPBE)", "signs": "differ, but only by RPBE's"}, "clean": {"rev-vdW-DF2": -0.04, "r²SCAN+rVV10": -0.11, "optB88-vdW": 0.06, "RPBE": 0.06}}, "rise_of_the_top_from_the_clean_face_eV": {"rev-vdW-DF2": 2.87, "r²SCAN+rVV10": 2.68, "optB88-vdW": 2.92, "RPBE": 3.76, "range": "1.08 eV, 35% of their mean size (0.24 eV without RPBE)", "signs": "agree"}, "rates": {"about": "By transition-state theory, at kT/h over the highest in free energy of the top and the two sides, with no tunnelling, diffusion or count of equivalent paths. Where two fragments meet, a constant is per site, and is to be multiplied by both coverages. The adsorbate's atoms vibrate harmonically on a rigid slab, with imaginary modes and those under 50 cm⁻¹ raised to that, which understates the entropy of what is loosely bound. They leave out the layer's own vibrations and the entropy of its arrangements.", "°C": [200, 300, 400], "forward": {"rev-vdW-DF2_zero_point_change_to_the_top_eV": 0.03, "rev-vdW-DF2_prefactor_over_the_top_at_300_°C_per_s": "5.6e+10", "log10_rate_constant_per_s": {"rev-vdW-DF2": [1.4, 3.0, 4.2], "r²SCAN+rVV10": [5.3, 6.2, 6.9], "optB88-vdW": [-1.0, 1.1, 2.5], "RPBE": [-8.4, -5.1, -2.7], "range": [13.7, 11.3, 9.6], "range_without_RPBE": [6.3, 5.1, 4.4]}}, "backward": {"rev-vdW-DF2_zero_point_change_to_the_top_eV": -0.03, "rev-vdW-DF2_prefactor_over_the_top_at_300_°C_per_s": "5.0e+12", "log10_rate_constant_per_s": {"rev-vdW-DF2": [-1.4, 1.1, 2.8], "r²SCAN+rVV10": [-2.4, 0.3, 2.1], "optB88-vdW": [-1.4, 1.1, 2.9], "RPBE": [-2.8, -0.1, 1.9], "range": [1.4, 1.2, 1.0], "range_without_RPBE": [1.0, 0.8, 0.8]}}, "from_the_gas": {"about": "Of an ideal gas that is trapped at every collision, and then either leaves or takes this step, on 15 sites a nm². It assumes a free way to where the path begins, which may be a ready hole in the layer, so the real chance may be orders of magnitude lower.", "collisions_per_site_and_s_at_10_Pa": [11000.0, 9600.0, 8900.0], "log10_chance_per_collision_if_the_way_in_is_free": {"rev-vdW-DF2": [-10.5, -9.6, -9.0], "r²SCAN+rVV10": [-4.9, -5.0, -5.1], "optB88-vdW": [-12.1, -11.0, -10.2], "RPBE": [-27.8, -23.9, -21.2], "range": [22.9, 18.9, 16.1], "range_without_RPBE": [7.2, 6.0, 5.1]}}}, "in_rev-vdW-DF2": {"apart": {"AlH(CH3)2*": "it lies clear of the slab", "Al(CH3)2*": "Al to 1 Ir", "H*": "H to 1 Ir"}, "along_the_path": {"before": {"eV_against_the_top_on_the_structures_mesh": -0.35, "parting_Al1–H10_Å": 2.0, "bonded": "Al to 1 Al and 1 Ir; H to 1 Ir"}, "top": {"eV_against_the_top_on_the_structures_mesh": 0.0, "parting_Al1–H10_Å": 2.46, "bonded": "Al to 1 Al and 2 Ir; C to 1 Ir; H to 1 Ir"}, "after": {"eV_against_the_top_on_the_structures_mesh": -0.12, "parting_Al1–H10_Å": 2.96, "bonded": "Al to 1 Al and 2 Ir; C to 1 Ir; H to 1 Al and 2 Ir"}}, "at_the_top": {"bonds_to_the_slab_Å": {"Al1–Ir(s)": [2.38, 2.67], "Al1–Al(s)": [2.85], "C6–Ir(s)": [2.34], "H10–Ir(s)": [1.63]}, "own_bonds_Å": {"Al1–C2": 1.97, "Al1–C6": 2.1}, "bader_charge_e": 0.74, "bader_charges_e": {"Al1": 2.12, "C2": -0.71, "C6": -0.6}, "work_function_eV": {"the_layer_alone": 4.68, "with_it": 4.31}, "wavenumbers_cm-1": "456i 79 140 154 167 195 221 245 297 350 497 504 507 625 629 685 721 1178 1186 1382 1395 1397 1430 2026 2905 2923 2970 2991 3015 3137", "to_the_nearest_spectators_Å": ["H7–C(l) 2.14", "H10–C(l) 2.38", "H7–H(l) 2.47"], "structure_Å": "Al1 0.00 0.00 2.02; C2 0.03 0.74 3.84; H3 0.59 0.08 4.52; H4 -1.00 0.83 4.24; H5 0.49 1.74 3.90; C6 -1.04 -1.78 2.39; H7 -1.74 -2.59 2.21; H8 -0.24 -2.19 3.02; H9 -1.63 -1.08 3.00; H10 1.80 1.45 1.20; Al(s) -1.74 0.84 -0.08; Ir(s) -0.85 -1.61 0.06; Ir(s) 0.94 0.80 -0.02; C(l) -1.79 -4.71 1.91; C(l) 2.75 3.40 2.17; H(l) -4.21 -2.55 2.14"}}, "notes": ["AlH(CH3)2* is bound differently on the clean face (Al to 2 Al and 2 Ir; H to 1 Ir), so the two faces' values are of unlike states.", "On the clean face, the Al–H distance is already 2.11 Å in the minimum before the saddle, which is past what counts as a bond. ", "In RPBE the reactant lies above the free molecule at this structure, so barriers and rates from that state mean little there."], "doubts": ["The barrier to getting through the layer from the gas has no estimate here, and may be what limits this step.", "Some of these results are doubtful; see the notes after them."], "notes_on_the_results": {"doubts": ["In rev-vdW-DF2 1 of 6 starts of AlH(CH3)2* didn't stay as they were. The lowest of those became Al(CH3)2* + H*, 0.19 eV above the given state, which may be short-lived.", "AlH(CH3)2* on the clean face is 0.72 eV higher in rev-vdW-DF2 in the lowest pose found with no bond past the usual limit.", "On PET-MAD 61 of 112 starts of AlH(CH3)2* on the clean face broke up, so it may split as it lands. Its state is only the lowest that stayed whole.", "In rev-vdW-DF2 1 of 5 starts of Al(CH3)2* didn't stay as they were. The lowest of those bonded to a spectator, or changed or pushed off one, 0.19 eV above the given state.", "The top, with the layer, moves an atom of the slab by about 0.94 Å, so it doesn't simply lie on the face as that was cut."]}, "run_times": ["a search for a fragment's layers with the learned potential PET-MAD (120 atoms): 3,620 s on 16 vCPUs (AMD EPYC).", "anneals by molecular dynamics, and relaxations with a learned potential, and not DFT (96 atoms): 105 s on one shared H100.", "relaxations with a learned potential, and not DFT (96 atoms): 1 s on one shared H100.", "rev-vdW-DF2 relaxation of a slab in our DFT code, 5 runs (96 atoms): 58 to 137 s each on 16 vCPUs (AMD EPYC, Intel Xeon).", "rev-vdW-DF2 single point on a slab in our DFT code, with a search for lower electronic states, 4 runs (96 to 106 atoms): 22 to 491 s each on 16 vCPUs (AMD EPYC, Intel Xeon).", "a search for a fragment's poses with the learned potential PET-MAD (74 atoms): 542 s on 16 vCPUs (AMD EPYC).", "a search for a step's saddles with the learned potential PET-MAD, 3 runs (74 to 106 atoms): 994 to 2,280 s each on 16 vCPUs (AMD EPYC, Intel Xeon).", "a search for a fragment's poses among spectators with the learned potential PET-MAD (106 atoms): 682 s on 16 vCPUs (Intel Xeon).", "rev-vdW-DF2 search for a saddle and its ends in our DFT code, with the learned potential PET-MAD choosing the steps (106 atoms): 405 s on 16 vCPUs (AMD EPYC).", "r²SCAN+rVV10 single point on a slab in our DFT code, with a search for lower electronic states, 2 runs (96 to 106 atoms): 78 to 116 s each on 16 vCPUs (AMD EPYC).", "optB88-vdW single point on a slab in our DFT code, with a search for lower electronic states, 2 runs (96 to 106 atoms): 77 to 120 s each on 16 vCPUs (Intel Xeon).", "RPBE single point on a slab in our DFT code, with a search for lower electronic states, 2 runs (96 to 106 atoms): 40 to 44 s each on 16 vCPUs (Intel Xeon).", "rev-vdW-DF2 force constants of an adsorbate by finite differences in our DFT code, 2 runs (106 atoms): 348 to 384 s each on 16 vCPUs (AMD EPYC)."]}